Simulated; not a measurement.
{"formula": "RbKSb2S4", "space_group": "C2", "property": "band gap under pressure", "method": {"name": "r²SCAN+rVV10, from cells of slightly less and more volume with the shape and atoms relaxed, at 0 K", "program": "dft", "known_error": "In our tests of r²SCAN on nine mostly stiff crystals without moments, the gap's dE/d ln V was on average 1.0 eV from the measured one and its dE/dP 7 meV per GPa, though a soft crystal's error per GPa can be many times that."}, "notes": ["The slopes leave out spin–orbit coupling, which can change them.", "The remaining notes are on the crystal's structure and ground state.", "The gap in r²SCAN+rVV10 is typically 20 to 30% too narrow, by our tests."], "structure": {"cell": {"a": 8.987, "b": 9.176, "c": 6.865, "beta": 121.41}, "sites": [["Rb", "2a", 0, 0, 0], ["K", "2b", 0, 0.7151, 0.5], ["Sb", "2a", 0, 0.4516, 0], ["Sb", "2b", 0, 0.2652, 0.5], ["S", "4c", 0.1989, 0.4299, 0.4675], ["S", "4c", 0.2003, 0.2869, 0.9709]], "relaxed_in": "r²SCAN+rVV10", "starting_structure": "a calculated one from the Open Quantum Materials Database"}, "values": {"gap_slope_with_pressure_meV_per_GPa": -86.9, "gap_slope_with_log_volume_eV": 1.44, "least_direct_gap_slope_with_log_volume_eV": 2.1, "hydrostatic_bulk_modulus_GPa": 16.6}, "ground_state": {"method": "r²SCAN+rVV10", "program": "dft", "energy_above_hull_meV_per_atom": 12, "band_gap_eV": 1.8, "band_gap_with_spin_orbit_eV": 1.76, "magnetic_order": "none"}, "notes_on_the_results": {"notes": ["With 2% less and more volume (steps of 0.02 in ln V), and the shape and atoms relaxed, the pressure changes by +0.34 and −0.32 GPa, which is a bulk modulus of 16.6 GPa. Each 1% of volume changes a by −0.06%, b by 0.89% and c by 0.11%, and the angles too.", "The r²SCAN+rVV10 gap changes by −28 meV when squeezed and by +30 meV when stretched, so dE/d ln V is 1.44 eV and dE/dP is −86.9 meV per GPa.", "The least direct gap changes by −41 meV when squeezed and by +43 meV when stretched, so its dE/d ln V is 2.10 eV and its dE/dP is −126.4 meV per GPa."]}, "run_times": {"this_property": ["r²SCAN+rVV10 relaxation in a fixed cell, 9 runs (8 atoms, 175 k-points): from 16 s to 50 s (both of those: 3 steps) on 16 vCPUs (Intel Xeon), summing to 3.8 min.", "r²SCAN+rVV10 single point with band energies, 3 runs (8 atoms, 36 k-points, bands at 47 k-points): 17 to 19 s each on 4 vCPUs, summing to 55 s.", "Together these used 65 vCPU-minutes."]}}